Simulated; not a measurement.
{"series": "on hydroxylated monoclinic HfO₂(001), with 7.6 bridging OH per nm²: Hf(NEtMe)₄ loses one NEtMe after another, the first as it arrives from the gas", "what_changes": "the number of ligands already lost", "about": "These values are gathered from the members' own records, and the series may have further members that aren't given here. A pair of members is compared in the methods that have both. The methods disagree on it if two put it in opposite orders, each by more than any stated margin, and it's otherwise too close to tell if one is within that margin. Signs are counted likewise. A percentage is null where the mean size is within the margin. Agreement between methods doesn't show that they're right.", "quantities": [{"quantity": "the barrier from the lowest earlier minimum on the surface to the saddle, in eV", "methods_and_checks": ["Plane-wave PAW DFT on slabs in the DFT code, with no zero-point terms. A learned potential proposed the structures, r²SCAN+rVV10 converged them, and any other method is a single point on those. This sort of step missed our check against measurements. Against 4 measured apparent activation energies, of silanes with silica's OH and of water with Al–CH₃, with zero-point terms added, r²SCAN+rVV10 was off by 0.27 eV on average (31% of their mean size), and too low in 2. On the same structures the error was 0.26 eV (30%) in HSE06-D3(BJ), 0.28 eV (33%) in rev-vdW-DF2, 0.48 eV (56%) in RPBE. Of 5 differences over 0.3 eV between those cases, r²SCAN+rVV10 had the right sign in 3, and was off by 0.45 eV (55%) on average. One reference was measured in supercritical CO₂, and one is our slope through two measured rates. No barrier of a metal precursor, or on a nitride, was checked. As a rough test of energies, one molecule's ligand exchanges in r²SCAN+rVV10 released this share of a whole cycle's measured heat, which includes the film's condensation: 72% for Al₂O₃. RPBE has no dispersion term, so can put a state that dispersion binds, as it does a large adsorbed molecule, far too high. The methods' agreement is therefore also counted without it."], "members": [{"member": "0", "note": "A path with no barrier was found."}, {"member": "1", "r²SCAN+rVV10": 0.48, "HSE06-D3(BJ)": 0.44, "rev-vdW-DF2": 0.41, "RPBE": 0.28, "ωB97M-V": 0.61}, {"member": "2", "note": "Its own record lists a doubt. Its step draws two distant sites together, and its energies may be far lower at a closer pair.", "r²SCAN+rVV10": 0.74, "HSE06-D3(BJ)": 0.76, "rev-vdW-DF2": 0.58, "RPBE": 0.19, "ωB97M-V": 0.86}], "agreement": {"margin": 0.03, "all methods but RPBE": {"on_each_member's_sign": {"agree": 2, "disagree": 0}, "on_each_pair's_order": {"agree": 1, "disagree": 0}}, "all methods": {"on_each_member's_sign": {"agree": 2, "disagree": 0}, "on_each_pair's_order": {"agree": 0, "disagree": 1}}, "HSE06-D3(BJ) against r²SCAN+rVV10": {"on_each_member's_sign": {"agree": 2, "disagree": 0}, "on_each_pair's_order": {"agree": 1, "disagree": 0}, "mean_difference": -0.01, "mean_absolute_difference_as_percent_of_the_mean_size": 4.9, "mean_absolute_difference_in_changes_between_members_as_percent_of_their_mean_size": 23.1}, "rev-vdW-DF2 against r²SCAN+rVV10": {"on_each_member's_sign": {"agree": 2, "disagree": 0}, "on_each_pair's_order": {"agree": 1, "disagree": 0}, "mean_difference": -0.115, "mean_absolute_difference_as_percent_of_the_mean_size": 18.9, "mean_absolute_difference_in_changes_between_members_as_percent_of_their_mean_size": 34.6}, "ωB97M-V against r²SCAN+rVV10": {"on_each_member's_sign": {"agree": 2, "disagree": 0}, "on_each_pair's_order": {"agree": 1, "disagree": 0}, "mean_difference": 0.125, "mean_absolute_difference_as_percent_of_the_mean_size": 20.5, "mean_absolute_difference_in_changes_between_members_as_percent_of_their_mean_size": 3.8}, "RPBE against r²SCAN+rVV10": {"on_each_member's_sign": {"agree": 2, "disagree": 0}, "on_each_pair's_order": {"agree": 0, "disagree": 1}, "mean_difference": -0.375, "mean_absolute_difference_as_percent_of_the_mean_size": 61.5, "mean_absolute_difference_in_changes_between_members_as_percent_of_their_mean_size": 134.6}}}, {"quantity": "the largest rise on the whole way from the reactants to the products, any desorption included, in eV", "methods_and_checks": ["Plane-wave PAW DFT on slabs in the DFT code, with no zero-point terms. A learned potential proposed the structures, r²SCAN+rVV10 converged them, and any other method is a single point on those. This sort of step missed our check against measurements. Against 4 measured apparent activation energies, of silanes with silica's OH and of water with Al–CH₃, with zero-point terms added, r²SCAN+rVV10 was off by 0.27 eV on average (31% of their mean size), and too low in 2. On the same structures the error was 0.26 eV (30%) in HSE06-D3(BJ), 0.28 eV (33%) in rev-vdW-DF2, 0.48 eV (56%) in RPBE. Of 5 differences over 0.3 eV between those cases, r²SCAN+rVV10 had the right sign in 3, and was off by 0.45 eV (55%) on average. One reference was measured in supercritical CO₂, and one is our slope through two measured rates. No barrier of a metal precursor, or on a nitride, was checked. As a rough test of energies, one molecule's ligand exchanges in r²SCAN+rVV10 released this share of a whole cycle's measured heat, which includes the film's condensation: 72% for Al₂O₃. RPBE has no dispersion term, so can put a state that dispersion binds, as it does a large adsorbed molecule, far too high. The methods' agreement is therefore also counted without it."], "members": [{"member": "0", "note": "A path with no barrier was found. The rise from the adsorbed complex is unknown."}, {"member": "1", "r²SCAN+rVV10": 1.27, "HSE06-D3(BJ)": 1.23, "rev-vdW-DF2": 1.1, "RPBE": 0.28, "ωB97M-V": 1.42}, {"member": "2", "note": "Its own record lists a doubt. Its step draws two distant sites together, and its energies may be far lower at a closer pair.", "r²SCAN+rVV10": 1.33, "HSE06-D3(BJ)": 1.3, "rev-vdW-DF2": 1.12, "RPBE": 0.19, "ωB97M-V": 1.4}], "agreement": {"margin": 0.03, "all methods but RPBE": {"on_each_member's_sign": {"agree": 2, "disagree": 0}, "on_each_pair's_order": {"agree": 0, "disagree": 0, "too_close_to_tell": 1}}, "all methods": {"on_each_member's_sign": {"agree": 2, "disagree": 0}, "on_each_pair's_order": {"agree": 0, "disagree": 1}}, "HSE06-D3(BJ) against r²SCAN+rVV10": {"on_each_member's_sign": {"agree": 2, "disagree": 0}, "on_each_pair's_order": {"agree": 1, "disagree": 0}, "mean_difference": -0.035, "mean_absolute_difference_as_percent_of_the_mean_size": 2.7, "mean_absolute_difference_in_changes_between_members_as_percent_of_their_mean_size": 16.7}, "rev-vdW-DF2 against r²SCAN+rVV10": {"on_each_member's_sign": {"agree": 2, "disagree": 0}, "on_each_pair's_order": {"agree": 0, "disagree": 0, "too_close_to_tell": 1}, "mean_difference": -0.19, "mean_absolute_difference_as_percent_of_the_mean_size": 14.6, "mean_absolute_difference_in_changes_between_members_as_percent_of_their_mean_size": 66.7}, "ωB97M-V against r²SCAN+rVV10": {"on_each_member's_sign": {"agree": 2, "disagree": 0}, "on_each_pair's_order": {"agree": 0, "disagree": 0, "too_close_to_tell": 1}, "mean_difference": 0.11, "mean_absolute_difference_as_percent_of_the_mean_size": 8.5, "mean_absolute_difference_in_changes_between_members_as_percent_of_their_mean_size": 133.3}, "RPBE against r²SCAN+rVV10": {"on_each_member's_sign": {"agree": 2, "disagree": 0}, "on_each_pair's_order": {"agree": 0, "disagree": 1}, "mean_difference": -1.06, "mean_absolute_difference_as_percent_of_the_mean_size": 81.9, "mean_absolute_difference_in_changes_between_members_as_percent_of_their_mean_size": 250.0}}}, {"quantity": "the reaction energy, in eV", "methods_and_checks": ["Plane-wave PAW DFT on slabs in the DFT code, with no zero-point terms. A learned potential proposed the structures, r²SCAN+rVV10 converged them, and any other method is a single point on those. This sort of step missed our check against measurements. Against 4 measured apparent activation energies, of silanes with silica's OH and of water with Al–CH₃, with zero-point terms added, r²SCAN+rVV10 was off by 0.27 eV on average (31% of their mean size), and too low in 2. On the same structures the error was 0.26 eV (30%) in HSE06-D3(BJ), 0.28 eV (33%) in rev-vdW-DF2, 0.48 eV (56%) in RPBE. Of 5 differences over 0.3 eV between those cases, r²SCAN+rVV10 had the right sign in 3, and was off by 0.45 eV (55%) on average. One reference was measured in supercritical CO₂, and one is our slope through two measured rates. No barrier of a metal precursor, or on a nitride, was checked. As a rough test of energies, one molecule's ligand exchanges in r²SCAN+rVV10 released this share of a whole cycle's measured heat, which includes the film's condensation: 72% for Al₂O₃. RPBE has no dispersion term, so can put a state that dispersion binds, as it does a large adsorbed molecule, far too high. The methods' agreement is therefore also counted without it."], "members": [{"member": "0", "note": "Its own record lists a doubt. Its largest rise ends at a product far above its lowest.", "r²SCAN+rVV10": -2.85, "HSE06-D3(BJ)": -3.0, "rev-vdW-DF2": -2.35, "RPBE": -0.18, "ωB97M-V": -3.16}, {"member": "1", "r²SCAN+rVV10": 0.43, "HSE06-D3(BJ)": 0.35, "rev-vdW-DF2": 0.27, "RPBE": -1.0, "ωB97M-V": 0.61}, {"member": "2", "note": "Its own record lists a doubt. Its step draws two distant sites together, and its energies may be far lower at a closer pair.", "r²SCAN+rVV10": 0.81, "HSE06-D3(BJ)": 0.81, "rev-vdW-DF2": 0.52, "RPBE": -1.15, "ωB97M-V": 0.87}], "agreement": {"margin": 0.03, "all methods but RPBE": {"on_each_member's_sign": {"agree": 3, "disagree": 0}, "on_each_pair's_order": {"agree": 3, "disagree": 0}}, "all methods": {"on_each_member's_sign": {"agree": 1, "disagree": 2}, "on_each_pair's_order": {"agree": 0, "disagree": 3}}, "HSE06-D3(BJ) against r²SCAN+rVV10": {"on_each_member's_sign": {"agree": 3, "disagree": 0}, "on_each_pair's_order": {"agree": 3, "disagree": 0}, "mean_difference": -0.0767, "mean_absolute_difference_as_percent_of_the_mean_size": 5.6, "mean_absolute_difference_in_changes_between_members_as_percent_of_their_mean_size": 4.1}, "rev-vdW-DF2 against r²SCAN+rVV10": {"on_each_member's_sign": {"agree": 3, "disagree": 0}, "on_each_pair's_order": {"agree": 3, "disagree": 0}, "mean_difference": 0.0167, "mean_absolute_difference_as_percent_of_the_mean_size": 23.2, "mean_absolute_difference_in_changes_between_members_as_percent_of_their_mean_size": 21.6}, "ωB97M-V against r²SCAN+rVV10": {"on_each_member's_sign": {"agree": 3, "disagree": 0}, "on_each_pair's_order": {"agree": 3, "disagree": 0}, "mean_difference": -0.0233, "mean_absolute_difference_as_percent_of_the_mean_size": 13.4, "mean_absolute_difference_in_changes_between_members_as_percent_of_their_mean_size": 13.4}, "RPBE against r²SCAN+rVV10": {"on_each_member's_sign": {"agree": 1, "disagree": 2}, "on_each_pair's_order": {"agree": 0, "disagree": 3}, "mean_difference": -0.24, "mean_absolute_difference_as_percent_of_the_mean_size": 148.2, "mean_absolute_difference_in_changes_between_members_as_percent_of_their_mean_size": 126.5}}}]}